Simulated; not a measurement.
{"formula": "CaPuTi2O6", "space_group": "Pc", "property": "relaxed structure and formation energy", "method": {"name": "r²SCAN+U (U = 1 eV on Pu and 1.4 eV on Ti)", "program": "dft", "known_error": "On 18 oxides and halides of Np and Pu in our tests, each left out of the fit of its elements' energies, it missed measured formation enthalpies by 0.04 eV per atom on average, but, partly against estimated enthalpies, it put some halides 0.05 to 0.27 too low."}, "notes": ["A learned potential took the relaxation's first steps, and DFT finished it. No distortion of lower symmetry was looked for, except any that an order of spins or orbitals brings, so the crystal may be unstable against one.", "The values with spin–orbit coupling rest on a further run, with no atom moved and the spins started along c. All the others leave it out.", "The hull is built from a list of measured and predicted phases of these elements, in the same method. Most of those were relaxed by a learned potential and then loosely by DFT, which in a few left the potential's cell as it was.", "The energies of the metals with a U, and of O₂, F₂ and Cl₂, each have a shift that is fitted to measured formation enthalpies.", "The density takes Pu's mass number as 244.", "A label such as Ti1 counts that element's sites, in the structure's order.", "The formation energy is relative to fcc Ca, Pu's fitted energy, Ti's fitted energy and O₂'s fitted energy.", "The moments on plutonium are the spins alone, without the orbital moment, which opposes the spin and is usually as large or larger. The real moments on plutonium, and their order, may be quite different, or they may vanish. With five 5f electrons plutonium's real moment is about 1 μB at most, and with six it is zero, so a larger spin here doesn't mean a larger real moment.", "Plutonium has no stable isotope, so this crystal is radioactive.", "Its gap is called direct or indirect in the zone of the magnetic cell, which is twice as large as the crystal's primitive cell and folds its bands.", "The formation energy isn't corrected for spin–orbit coupling.", "In our tests on oxides, the gap in r²SCAN with a U missed measured ones by 0.5 eV on average, and was about as often too wide as too narrow.", "r²SCAN+U can choose the wrong magnetic order, or give one to a crystal that really has none.", "With a U, an order of the d orbitals can distort a crystal far more than it really does."], "caution": "Some of these results are doubtful; see the notes after them.", "values": {"formation_energy_eV_per_atom": -3.428, "energy_above_hull_meV_per_atom": 0, "band_gap_eV": 0.52, "gap_is_direct": false, "least_direct_gap_eV": 0.67, "density_g_per_cm3": 6.75, "volume_Å3_per_atom": 11.7, "magnetic_order": "antiferromagnetic", "kind_of_order_is_decided_in_this_method": true, "net_moment_μB_per_formula_unit": 0.0, "band_gap_with_spin_orbit_eV": 0.52, "dimensions_of_bonding": 3, "is_polar": true, "nearest_neighbours_Å": {"Ti–O": 1.95, "Pu–O": 2.34, "Ca–O": 2.36}, "neighbours": {"Ca": "8 O at 2.36 to 2.70 Å [2 more O at 3.15 to 3.21 Å]", "Pu": "8 O at 2.34 to 2.71 Å [2 more O at 3.11 to 3.18 Å]", "Ti1": "6 O at 1.95 to 2.00 Å [TiO₆ octahedron]", "Ti2": "6 O at 2.01 to 2.05 Å [TiO₆ octahedron]", "O1 and O3": "2 Ti at 1.96 to 2.05 Å (151° apart), 1 Pu at 2.36 to 2.37 Å and 2 Ca at 2.64 to 2.70 Å", "O2 and O6": "2 Ti at 1.95 to 2.05 Å (152° apart), 1 Ca at 2.38 to 2.40 Å and 2 Pu at 2.65 to 2.71 Å", "O4 and O5": "2 Ti at 1.95 to 2.04 Å (153 to 154° apart), 1 Ca at 2.36 to 2.40 Å and 1 Pu at 2.34 to 2.49 Å"}, "shortest_distances_of_other_pairs_Å": {"Ca–Ti": 3.15, "Pu–Ti": 3.18, "Ca–Pu": 3.81, "Ti–Ti": 3.87}, "lowest_mixture_of_other_formulas": [{"formula": "Ca3PuTi4O12", "space_group": "Pm", "share_of_atoms": 0.4, "formation_energy_eV_per_atom": -3.445, "structure_is_by_analogy": true}, {"formula": "Pu2TiO5", "space_group": "Pnma", "share_of_atoms": 0.32, "formation_energy_eV_per_atom": -3.533, "structure_is_by_analogy": true}, {"formula": "CaTi2O4", "space_group": "Cmcm", "share_of_atoms": 0.28, "formation_energy_eV_per_atom": -3.281, "structure_is_from": "the Materials Project"}], "energy_above_that_mixture_meV_per_atom": -1}, "structure": {"cell": {"a": 5.466, "b": 5.518, "c": 9.445, "beta": 124.78}, "sites": [["Ca", "2a", 0, 0.2009, 0], ["Pu", "2a", 0.486, 0.2934, 0.4981], ["Ti", "2a", 0.2433, 0.2484, 0.7504], ["Ti", "2a", 0.7409, 0.2507, 0.2488], ["O", "2a", 0.089, 0.0441, 0.2925], ["O", "2a", 0.3962, 0.4599, 0.2087], ["O", "2a", 0.4947, 0.0464, 0.7061], ["O", "2a", 0.5674, 0.264, 0.9943], ["O", "2a", 0.9158, 0.2245, 0.5053], ["O", "2a", 0.9888, 0.4539, 0.7926]], "relaxed_in": "r²SCAN+U (U = 1 eV on Pu and 1.4 eV on Ti)", "before_relaxation": {"source": "a guess, made by putting other elements into another crystal's structure, and relaxing or resizing it with learned potentials", "space_group": "Pmn2_1", "cell": {"a": 7.703, "b": 5.56, "c": 5.401}, "sites": [["Ca", "2a", 0, 0.1989, 0], ["Pu", "2a", 0, 0.7007, 0.4812], ["Ti", "4b", 0.2488, 0.2493, 0.4895], ["O", "2a", 0, 0.2666, 0.5708], ["O", "2a", 0, 0.774, 0.9069], ["O", "4b", 0.2066, 0.9519, 0.2903], ["O", "4b", 0.2095, 0.4545, 0.1917]]}}, "notes_on_the_results": {"notes": ["The crystal's relaxation began in space group Pmn2_1 with 20 atoms in the primitive cell, and didn't keep that symmetry.", "Through its 8 O, Ca shares faces with 2 Ti, edges with 4 Pu and 4 Ti, and corners with 4 Ca, 2 Pu and 2 Ti. Through its 8 O, Pu shares faces with 2 Ti, edges with 4 Ca and 4 Ti, and corners with 2 Ca, 4 Pu and 2 Ti. Through its 6 O, each Ti shares faces with 1 Ca and 1 Pu, edges with 2 Ca and 2 Pu, and corners with 1 Ca, 1 Pu and 6 Ti (Ti–O–Ti 151 to 154°).", "No other structure of this formula was found to lie lower.", "Occupations of the f and d shells' natural orbitals, out of 1 for each spin, with U = 1 eV on Pu and 1.4 eV on Ti: Pu, majority 0.99 × 3, 0.98 × 2, 0.07, 0.06 and minority 0.05, 0.04, 0.03, 0.02 × 4; Ti2, majority 0.85, 0.25, 0.22, 0.13, 0.12 and minority 0.23, 0.21, 0.12, 0.11, 0.10; Ti1, majority 0.29, 0.28, 0.25, 0.19, 0.15 and minority 0.29, 0.28, 0.20, 0.16, 0.15. These 5f orbitals are found without spin–orbit coupling, which would mix them, so the real states are combinations of them.", "The electrons with a U may settle in several states, and this is the lowest that a search found in this cell. The orbitals with a U have less symmetry than the starting structure, and the atoms were free to follow.", "Spin–orbit coupling changes the gap by at most a third, and on average narrows the direct gaps by under a third of the least one, so the bands are taken not to be inverted by it. Its band edges weren't searched for again with spin–orbit coupling, so its gap with that may be too wide."]}, "run_times": {"relaxation_and_ground_state": ["The learned potential PET-OMat, first guess at the structure, which DFT may not use (20 atoms): 9 s on 4 vCPUs (AMD EPYC).", "r²SCAN+U single point, 6 runs (spin-polarised): from 20 s (40 atoms, 12 k-points, light settings) to 3.6 min (20 atoms, 36 k-points) on 4 vCPUs (AMD EPYC), summing to 9.1 min.", "r²SCAN+U single point, 25 runs (spin-polarised): from 31 s (20 atoms, 90 k-points, light settings) to 2.8 min (40 atoms, 96 k-points) on 16 vCPUs (AMD EPYC), summing to 26 min.", "r²SCAN+U search for the lowest filling of the orbitals, 3 runs (spin-polarised, light settings): from 67 s (40 atoms, 9 k-points) to 7.4 min (20 atoms, 18 k-points) on 4 vCPUs (AMD EPYC), summing to 9.7 min.", "r²SCAN+U relaxation, 4 runs (spin-polarised): from 83 s (20 atoms, 90 k-points, 4 steps) to 12 min (20 atoms, 200 k-points, 12 steps) on 16 vCPUs (AMD EPYC), summing to 27 min.", "r²SCAN+U single point with band energies, 4 runs (40 atoms, spin-polarised): from 72 s (32 k-points, bands at 13 k-points) to 6.0 min (96 k-points, bands at 107 k-points) on 16 vCPUs (AMD EPYC), summing to 12 min.", "r²SCAN+U+SOC single point with band energies (40 atoms, 32 k-points, bands at 13 k-points): 20 min on 16 vCPUs (AMD EPYC).", "Together these used 24 vCPU-hours."]}}